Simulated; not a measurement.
{"fragment": "CH3CH2C", "formula": "C3H5", "face": "Ti₅Si₃(0001)", "about": "Part of a network of reactions for the thermal atomic layer deposition of Ti5Si3 on itself. The slab was cut from the crystal at rev-vdW-DF2's lattice (a = 7.444, c = 5.105 Å), and is 7.7 Å thick, with its lowest 53% of atoms held and Si and Ti outermost. In rev-vdW-DF2 it had the lowest surface energy of 13 endings of 3 low-index faces that aren't polar, each in its smallest cell, at chemical potentials midway between those of the film's equilibria with its two neighbouring solids. It's a magnet in rev-vdW-DF2, with up to 0.3 μB on an atom, and the learned potentials that proposed its structures take no spin. In rev-vdW-DF2's tests of this slab with Cl, CO and an adatom, a finer k-mesh than the energies' moved an energy of adsorption by up to 0.005 eV (0.2%), and more held layers by 0.08 eV (3.8%), where the percentages are of those energies' mean size. The moments lie in the slab's held underside, and the calculated crystal has none. They vary by a few μB a cell with the method and the k-mesh, at little cost in energy. r²SCAN+rVV10 would make the clean slab a stronger magnet, and 10 meV an atom lower than without spin, but that state isn't used.", "method": "Plane-wave PAW DFT. rev-vdW-DF2 made the structures and vibrations, from starts that learned potentials proposed, and r²SCAN+rVV10, optB88-vdW and RPBE are single points on those structures. optB88-vdW is close kin to rev-vdW-DF2, so their agreement shows little, and RPBE has no dispersion, so it binds large fragments too weakly. A star marks what is adsorbed. Each fragment is alone in its cell on a clean face, where a film that grows is crowded and rough. Energies are electronic, with no zero-point energy unless they say so. The slab is Ti54Si36, with its lowest 48 atoms held, in a cell of 1.44 nm² by 25 Å, with a dipole correction. Its k-mesh is 2×2 shifted for structures and 3×3 shifted for energies, which are extrapolated from a Gaussian smearing of 0.2 eV. Each energy had a search for lower electronic states. rev-vdW-DF2's also tested for a magnet, and the other methods have spin only where it found one. Free molecules and solids were relaxed in rev-vdW-DF2 too, in cells and meshes of their own, and each method has one cutoff for them and the slab. Atoms count as bonded within 1.22 times the sum of their covalent radii plus 0.1 Å, and hollows of different stacking aren't told apart. Wavenumbers are with the slab held still, so by the reduced mass the stretch of a bond to one of its atoms is too low, by up to about half where that atom is much the lighter.", "search": "The learned potential PET-MAD relaxed 112 starts, which were made by docking it at random sites. It then tried 64 changes to the lowest. Another learned potential relaxed 144 more starts. DFT relaxed 5 of the proposed structures.", "known_errors": ["Against 9 binding energies of H, O and small molecules on Ru, Rh and Ir, derived from measurements, the mean absolute error was 0.33 eV (29% of the mean size) in rev-vdW-DF2, 0.49 (43%) in r²SCAN+rVV10, 0.33 (29%) in optB88-vdW and 0.29 (25%) in RPBE. In rev-vdW-DF2, all of them were too strong. RPBE's error is mostly that of NH₃ and two alkanes, which it binds too weakly or not at all. In rev-vdW-DF2, 7 differences between them of over 0.2 eV (0.61 on average) were 25% off, and 100% had the right sign. So rev-vdW-DF2 missed our pass mark (0.2 eV and 25%, with differences under 50% off and 85% right in sign). Trends between faces are barely tested. No measured case had a halogen, a precursor or a large ligand, or was on Mo or a compound.", "A random 75 early fragments were searched again, about three times as hard and from another seed. In rev-vdW-DF2 that found a state over 0.1 eV lower (3% of a mean formation energy) in 6 of them, by at most 0.8 eV. The larger ones among them had had about 50 to 65 starts on PET-MAD, where later ones have 112."], "first_starts_that_became_something_else_on_PET-MAD": {"CH3CCH* + H*": 1, "cyclo[CCH2CH2]* + H*": 1}, "formation_energy_eV": {"reaction": "3 CH4(g) → CH3CH2C* + 3.5 H2(g)", "rev-vdW-DF2": 1.17, "r²SCAN+rVV10": 1.39, "optB88-vdW": 1.19, "RPBE": 2.32, "range": "1.15 eV, 76% of their mean size (0.22 eV without RPBE)", "signs": "agree"}, "in_rev-vdW-DF2": {"bonded": "C to 1 Si and 3 Ti; C to 1 Ti; H to 1 Ti", "bonds_to_the_slab_Å": {"C1–Ti(s)": [1.98, 2.06, 2.65], "C1–Si(s)": [2.16], "C2–Ti(s)": [2.48], "H4–Ti(s)": [2.08]}, "own_bonds_Å": {"C1–C2": 1.5, "C2–H3": 1.1, "C2–H4": 1.16, "C2–C5": 1.53, "C5–H6": 1.1, "C5–H7": 1.1, "C5–H8": 1.11}, "bader_charge_e": -1.27, "bader_charges_e": {"C1": -1.24, "C2": 0.01, "H3": 0.03, "H4": -0.08, "C5": 0.03, "H6": 0.01, "H7": 0.02, "H8": -0.04}, "work_function_eV": {"clean": 4.54, "with_it": 4.24}, "d_band_centre_of_the_bonded_atoms_when_clean_eV": 0.95, "moment_of_the_cell_μB": {"clean": 2.07, "with_it": 2.92}, "largest_move_of_a_slab_atom_Å": 0.32, "wavenumbers_cm-1": "88 112 183 205 276 311 461 513 747 917 1027 1038 1080 1222 1284 1349 1411 1439 1458 2396 2877 2929 2980 3028", "poses_and_their_eV_above_it_on_the_structures_mesh": [["C to 1 Si and 3 Ti; C to 1 Ti; H to 1 Ti", 0.0], ["C to 1 Si and 3 Ti; C to 1 Ti; H to 1 Ti", 0.03], ["C to 1 Si and 3 Ti", 0.27]], "structure_Å": "C1 0.00 0.00 0.93; C2 0.84 -0.11 2.17; H3 0.74 0.78 2.82; H4 1.97 -0.12 1.93; C5 0.57 -1.39 2.97; H6 1.27 -1.49 3.81; H7 -0.46 -1.39 3.35; H8 0.72 -2.29 2.34; Ti(s) 0.03 -2.39 -0.20; Ti(s) -1.65 0.07 -0.17; Ti(s) 1.76 0.07 -0.13; Si(s) 0.03 1.96 0.01"}, "doubts": ["Some of these results are doubtful; see the notes after them."], "notes_on_the_results": {"doubts": ["It has no spin in r²SCAN+rVV10, which would make the slab a stronger magnet. Its energy includes rev-vdW-DF2's change with spin less the clean slab's, of -0.02 eV.", "It had the program's warning on its electronic state: unconfirmed state."]}, "run_times": ["a search for a fragment's poses with the learned potential PET-MAD (98 atoms): 667 s on 16 vCPUs (Intel Xeon).", "relaxations with a learned potential, and not DFT (98 atoms): 15 s on one shared H100.", "rev-vdW-DF2 relaxation of a slab, 6 runs (90 to 98 atoms): 360 to 1,308 s each on 16 vCPUs (AMD EPYC, Intel Xeon).", "rev-vdW-DF2 single point on a slab, with a search for lower electronic states, 5 runs (90 to 98 atoms): 38 to 9,352 s each on 16 vCPUs (AMD EPYC, Intel Xeon).", "r²SCAN+rVV10 single point on a slab, with a search for lower electronic states, 2 runs (90 to 98 atoms): 334 to 556 s each on 16 vCPUs (Intel Xeon).", "optB88-vdW single point on a slab, with a search for lower electronic states, 2 runs (90 to 98 atoms): 834 to 889 s each on 16 vCPUs (AMD EPYC).", "RPBE single point on a slab, with a search for lower electronic states, 2 runs (90 to 98 atoms): 1,175 to 1,678 s each on 16 vCPUs (AMD EPYC).", "rev-vdW-DF2 force constants of an adsorbate by finite differences in the DFT code, 2 runs (98 atoms): 1,787 to 3,688 s each on 16 vCPUs (Intel Xeon)."]}